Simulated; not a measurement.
{"material": "P4₂/nmc HfO₂(001) on Fm-3m Cu(100)", "what": "A dielectric film's permittivity, and the inverse capacitance of its ideal interface, calculated in r²SCAN+rVV10", "check_against_measurements": "The interface capacitance from this method failed its check against measurements, so it is only an ideal, abrupt interface's and shouldn't be taken for a real device's. On six measured capacitors it did worse than guessing, being about 60 m²/F too low for two of amorphous Al₂O₃, for which sapphire stood in, and from 7 too low to 9 too high for the others. The permittivities were far better than guessing, but also missed the bars that were set beforehand: the static one through a few crystals with soft modes, and the electronic one narrowly.", "cell": {"method": "Both lattices are from r²SCAN+rVV10 in VASP, and the electrode is strained to fit the film. This is the pair's smallest fit, whose faces needn't be those that would grow. The learned potential PET-MAD, with D3's dispersion, relaxed 32 placings and chose the endings and how the two lie. r²SCAN+rVV10 in our DFT code then relaxed the stack to 0.01 eV/Å, within any symmetry that it nearly had, and with the electrode's last 3 Å held where that potential left it. The DFT runs have no spin. It wasn't searched for unstable modes, and nothing tests whether the two would react.", "film": {"bulk_lattice_lengths_A": [3.564, 3.564, 5.152], "atoms": 27, "thickness_between_outer_atoms_A": 22.7, "plane_at_the_interface_before_relaxing": "1 O"}, "electrode": {"bulk_lattice_lengths_A": [3.569, 3.569, 3.569], "atoms": 12, "thickness_between_outer_atoms_A": 8.9, "plane_at_the_interface_before_relaxing": "2 Cu", "strain_in_the_plane": "−0.1% and −0.1%"}, "shortest_distance_across": "1.99 Å, from the electrode's Cu to the film's O"}, "definitions": "The permittivity is along the film's normal. For a film of thickness t, 1/C per area is t/(ε ε₀) plus this one interface's inverse capacitance, and a capacitor's other interface adds its own. t counts from where the film would begin if all its atoms had the density of its middle, and each Å by which that plane is moved into the film adds 11.29/ε m²/F. A negative value only means that the film acts thinner than t. The added oxide thickness is the same quantity in Å of SiO₂. The electrode's imperfect screening is included. A small part of that, the Fermi level's rise within its bands, was worked out from its levels outside the program. Here t counts from 1.59 Å above the electrode's highest atom. Our DFT code's own output counts t from the input's dielectric_boundary, midway between the two sides, and lacks that small part, so it prints another value.", "with_relaxed_ions": {"method": "r²SCAN+rVV10, on 7×7 k-points with 0.15 eV of Gaussian smearing. A charged sheet over the film draws in 3×10¹² electrons per cm², and the values come from a straight line through the potential's change in the film. The ions relax in its field, at 0 K, with the film free along its normal and in shear but clamped in its plane. Constant forces cancel those that the first relaxation left.", "program": "Our DFT code (PAW, 500 eV)", "known_error": "The permittivity was a median of 4% from measurements at room temperature, on 39 crystals, but four of the five measured above 30 came out 18 to 110% too high. The inverse capacitance failed its check, and in trials on about 40 stacks a thicker film, a tighter relaxation or an electrode's finer k-mesh moved it by up to 0.8 m²/F, but for one that then fell into another structure.", "warnings": ["Some of these results are doubtful; see the notes after them."], "errors_from_the_lines_bend_and_any_leak_alone": {"permittivity": 0.3, "inverse_capacitance_m2_per_F": 0.2}, "static_permittivity": 16.1, "inverse_interface_capacitance_m2_per_F": 1.1, "added_oxide_thickness_A": 0.4, "notes_on_the_results": {"warnings": ["The gate stack's results may be inaccurate because the permittivity varies by 2.1% near the middle of the film. Use a thicker film of one material."]}}, "with_frozen_ions": {"method": "r²SCAN+rVV10, on 7×7 k-points with 0.15 eV of Gaussian smearing. A charged sheet over the film draws in 3×10¹² electrons per cm², and the values come from a straight line through the potential's change in the film. The ions are frozen.", "program": "Our DFT code (PAW, 500 eV)", "known_error": "The permittivity was 5% too high on average, against 36 measured crystals. This inverse capacitance wasn't compared with measurements. A k-mesh twice as fine moved it by up to 0.3 m²/F on ten electrodes. VASP repeated it within 0.5 on five of the six stacks that had a value in both codes.", "errors_from_the_lines_bend_and_any_leak_alone": {"permittivity": 0.02, "inverse_capacitance_m2_per_F": 0.1}, "electronic_permittivity": 4.44, "inverse_interface_capacitance_m2_per_F": 0.6, "added_oxide_thickness_A": 0.2}, "bulk_crystal": {"method": "The dielectric response of the film's bulk crystal in r²SCAN+rVV10, along the film's normal, at 0 K and in a fixed cell", "program": "our DFT code", "known_error": "Against measurements, the electronic value was 5% too high on average (41 crystals). The static one was a median of 5% off (43), but up to 60% too high where a mode is soft, and over three times too high in rutile.", "warnings": ["Some of these results are doubtful; see the notes after them."], "pressure_at_this_lattice_GPa": 1.3, "static_permittivity": 16.9, "electronic_permittivity": 4.48, "notes_on_the_results": {"warnings": ["The static dielectric tensor may be off by 0.2% because a polar mode is soft. Rerun with .accuracy('high') and without any SCF tolerance, then compare the two tensors."]}}, "structure": {"about": "As relaxed above. The first 27 atoms are the film's.", "cell_in_the_plane_A": [[3.564, 0.0], [0.0, 3.564]], "symbols": "O Hf O O Hf O O Hf O O Hf O O Hf O O Hf O O Hf O O Hf O O Hf O Cu Cu Cu Cu Cu Cu Cu Cu Cu Cu Cu Cu", "positions_A": "1.83 0.01 39.54; 1.83 1.79 38.60; 3.61 1.79 37.67; 1.83 0.01 36.93; 3.61 0.01 35.97; 3.61 1.79 34.97; 1.82 0.01 34.36; 1.83 1.79 33.36; 0.05 1.79 32.34; 1.83 0.01 31.78; 0.05 0.01 30.76; 0.05 1.79 29.74; 1.83 0.01 29.19; 1.83 1.79 28.17; 0.05 1.79 27.14; 1.83 0.01 26.60; 0.05 0.01 25.57; 0.04 1.79 24.56; 1.83 0.01 23.99; 1.84 1.79 22.98; 0.05 1.79 21.97; 1.84 0.01 21.37; 0.05 0.01 20.37; 3.70 1.79 19.40; 1.93 0.01 18.69; 1.90 1.79 17.75; 3.68 1.79 16.85; 1.57 1.79 6.00; 1.57 0.01 7.72; 1.57 1.79 9.51; 1.57 0.01 11.28; 1.57 1.79 13.08; 1.57 0.01 14.78; 3.35 3.57 6.00; 3.35 1.79 7.72; 3.35 0.01 9.51; 3.35 1.79 11.30; 3.35 0.01 13.07; 3.32 1.79 14.89"}, "run_times": ["structure search with the learned potential PET-MAD and D3 (39 atoms): 65 s on 16 vCPUs (Intel Xeon).", "r²SCAN+rVV10 relaxation of the stack in our DFT code (39 atoms): 198 s on 16 vCPUs (AMD EPYC).", "r²SCAN+rVV10 gating of the stack with frozen ions in our DFT code (39 atoms): 161 s on 16 vCPUs (AMD EPYC).", "r²SCAN+rVV10 gating of the stack with relaxed ions in our DFT code (39 atoms): 1,030 s on 16 vCPUs (AMD EPYC).", "r²SCAN+rVV10 dielectric response of the bulk crystal in our DFT code (6 atoms): 34 s on 16 vCPUs (AMD EPYC)."]}